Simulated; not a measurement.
{"formula": "Sr2TiTaO6", "space_group": "P-1", "property": "Bader charges", "method": {"name": "r²SCAN+U (U = 1.4 eV on Ti), with Bader's analysis of the density", "program": "our DFT code", "known_error": "In our tests on over 100 crystals, our DFT code's and VASP's mean charges of an element differed by 0.01 e in the median, and by about 0.3 e at most, in perchlorates, where our DFT code's match a calculation with all the electrons."}, "notes": ["A Bader charge is not an oxidation state: in a salt it's usually smaller, and in an alloy it also counts how the atoms share the space.", "Our own script averages the atoms' charges, and gives any maximum of the density on a bond between two like atoms of a non-metal or metalloid to those atoms.", "The values leave out spin–orbit coupling.", "The remaining notes are on the crystal's structure and ground state.", "r²SCAN+U can choose the wrong magnetic order, or give one to a crystal that really has none.", "A U can give moments to a compound with one d electron that really has none, as it does the metal SrVO₃, and VO₂, whose ions really pair.", "With a U, an order of the d orbitals can distort a crystal far more than it really does."], "values": {"mean_charges_e": {"Sr": 1.63, "Ti": 2.09, "Ta": 2.96, "O": -1.38}, "mean_basin_volumes_Å3": {"Sr": 15.9, "Ti": 7.8, "Ta": 8.8, "O": 13.1}}, "structure": {"cell": {"a": 5.579, "b": 5.627, "c": 5.638, "alpha": 119.51, "beta": 90.93, "gamma": 118.82}, "sites": [["Sr", "2i", 0.252, 0.5034, 0.7491], ["Ti", "1a", 0, 0, 0], ["Ta", "1f", 0.5, 0, 0.5], ["O", "2i", 0.1977, 0.9722, 0.2742], ["O", "2i", 0.2652, 0.5108, 0.2784], ["O", "2i", 0.2997, 0.0144, 0.7887]], "relaxed_in": "r²SCAN+U (U = 1.4 eV on Ti)", "starting_structure": "a calculated one from the Alexandria database"}, "ground_state": {"method": "r²SCAN+U", "program": "our DFT code", "energy_above_hull_meV_per_atom": 0, "magnetic_order": "antiferromagnetic"}, "notes_on_the_results": {"notes": ["The remaining notes are on the crystal's structure and ground state.", "The crystal's relaxation began in space group Fm-3m with 10 atoms in the primitive cell, and didn't keep that symmetry."]}, "run_times": {"this_property": ["Our DFT code, r²SCAN+U single point with Bader charges (20 atoms, 150 k-points, spin-polarised): 54 s on 16 vCPUs (AMD EPYC)."]}}